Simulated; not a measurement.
{"formula": "Ca2(Se2O5)(SeO3)", "space_group": "P-1", "property": "point defect", "of": {"defect": "interstitial H"}, "method": {"name": "r²SCAN supercell at one k-point, searched from several starting structures in PBEsol, corrected for its size, and set against HSE06's band edges", "program": "VASP 6.6.1, with our DFT code for the band edges and the permittivity, and pydefect 0.10.1 for the correction", "known_error": "Hydrogen's levels were 0.07 eV from measured ones on average in eight semiconductors, though in wide gaps it came out deep where a shallow state is also seen; formation energies were 0.5 eV off for Schottky and Frenkel pairs, nearly all in halides, and a like calculation of neutral oxygen vacancies was 0.8 eV off."}, "notes": ["Charges from +1 to −1 were calculated, in a supercell of 78 atoms whose images lie 10.5 Å apart. There, at one mean-value k-point, away from Γ, VASP relaxed ten defect structures with PBEsol, and then, with r²SCAN, the best at each charge that the defect held. A relaxation stops, often at its first step in the second functional, once it is predicted to gain under 4 meV more in the first or 8 meV in the second, and that gain is counted. One that runs out of steps may have up to 50 meV left. The size correction (after Kumagai and Oba) uses a static permittivity of 6.0 to 11.7 by axis.", "Only its likeliest places were calculated, so a lower one may have been missed. Only the nearest neighbours are listed, so longer bonds may be left out. HSE06 often makes so wide a gap too narrow, by a few tenths of an eV or, in the widest, by over 2 eV, so levels may lie further from one edge or both than is given, and one just inside the true gap may be missed. The edges' error also passes into the formation energies of charged states, and of those with a shallow or localised carrier.", "The remaining notes are on the crystal's structure and ground state.", "The gap in r²SCAN is typically 20 to 30% too narrow, by our tests."], "structure": {"cell": {"a": 5.521, "b": 8.255, "c": 8.725, "alpha": 92.8, "beta": 95.91, "gamma": 97.33}, "sites": [["Ca", "2i", 0.2079, 0.3392, 0.0381], ["Ca", "2i", 0.258, 0.5442, 0.6525], ["Se", "2i", 0.225, 0.1774, 0.4207], ["Se", "2i", 0.2734, 0.9435, 0.8177], ["Se", "2i", 0.3242, 0.6899, 0.2396], ["O", "2i", 0.0054, 0.0222, 0.3112], ["O", "2i", 0.0484, 0.3147, 0.4782], ["O", "2i", 0.0484, 0.5733, 0.1788], ["O", "2i", 0.1819, 0.7547, 0.8702], ["O", "2i", 0.2486, 0.0731, 0.9628], ["O", "2i", 0.3674, 0.2668, 0.2798], ["O", "2i", 0.4114, 0.6267, 0.4159], ["O", "2i", 0.4903, 0.4178, 0.86]], "relaxed_in": "r²SCAN", "starting_structure": "a calculated one from the Materials Project"}, "values": {"host_band_gap_eV": 4.92, "stable_charges": [1, -1], "transition_levels": [{"charges": "+1/-1", "above_valence_band_eV": 3.11, "below_conduction_band_eV": 1.81}], "formation_energy_with_fermi_level_at_valence_band_top_eV": {"+1": -1.83, "0": 1.4, "-1": 4.39}, "formation_energy_with_fermi_level_in_mid_gap_eV": 0.64, "growth_for_these_energies": {"favours_the_defect": "most", "chemical_potentials_from_elements_at_0_K_eV": {"H": -0.94}, "in_equilibrium_with": ["elemental Se", "solid CaSeO₃ from the Materials Project", "solid H₂O from the Materials Project"]}, "capture_of_a_carrier": {"charge_before": -1, "captures": "hole", "zero_phonon_line_eV": 2.99, "relaxation_energy_eV": 1.09, "mean_phonon_energy_meV": 59, "huang_rhys_factor": null, "classical_barrier_to_nonradiative_capture_eV": 0.84, "emission_peak_if_radiative_eV": 1.91, "emission_width_at_300_K_eV": 0.66}}, "ground_state": {"method": "r²SCAN", "program": "our DFT code", "energy_above_hull_meV_per_atom": 0, "magnetic_order": "none"}, "notes_on_the_results": {"notes": ["Aligned by the mean electrostatic potential, HSE06's valence-band top lies 0.60 eV below r²SCAN's, and its conduction-band bottom 0.40 eV above r²SCAN's, whose gap is 3.93 eV with the supercell's settings. Unless it is said below, a deep level stays put while those edges move, so its depth changes by that edge's shift.", "The level (+1/−1) takes more than one electron at once (negative U), and there the charge 0 lies 0.12 eV higher.", "At a charge of +1, it has 2 O at 1.16 to 1.25 Å. At a charge of −1, it has 1 O at 1.04 Å, and one O atom has moved 1.0 Å towards it.", "From H₂ gas at 1000 K and 1 bar, whatever else that would form, H⁺ costs −2.06 eV with the Fermi level at the valence-band top.", "At a charge of −1 the defect can capture a hole from the valence-band top, which frees 2.99 eV. The atoms then move, by 8.0 amu^½ Å in mass-weighted distance, and give 1.09 eV to phonons, so the emission peaks at 1.91 eV. Of that relaxation, 0.26 eV is the correction for the cell's size, mostly for the ions' polarisation beyond it. The motion and its forces are only those within the cell. By the forces that set off that motion, the phonons' mean energy is 59 meV, and so the Huang–Rhys factor is 19. That makes the band 0.59 eV wide at half its height in the cold, and 0.66 eV at 300 K. The two states' parabolas cross 0.84 eV up, which is the classical barrier to capture without light. Any error in HSE06's gap passes into these energies. This capture is at the level (0/−1), 2.99 eV above the valence-band top and 1.93 eV below the conduction-band bottom. That isn't among the levels above, since the state at a charge of 0 misses being stable by 0.12 eV where it comes nearest. In that state, with one unpaired electron and 57% of the atoms' spin on one Se, it has 1 O at 1.06 Å. Stiff modes rule the phonons' mean energy, and far softer ones the atoms' motion, so that Huang–Rhys factor can't be trusted. The hole is taken from its band's edge, though by this method it first traps itself in this crystal, by 0.82 eV, which would lower the zero-phonon line by as much. In our tests in GaN, this method's emission peaks were 0.15 to 0.9 eV too low.", "In r²SCAN the lowest state at a charge of −1 came from the proton's own structure, and lies 1.52 eV below the best from the other starting structures.", "H₂ and O₂ are taken as no richer than at 1000 K and 1 bar, and all else is at 0 K. Steam and hydrogen's other gaseous compounds are counted only as solids at 0 K, so in a crystal that hydrogen reduces easily the true formation energy is higher. With the Fermi level less than 1.83 eV above the valence-band top, or less than 0.53 eV below the conduction-band bottom, its energy is below zero, so it would form until it had pushed the Fermi level back."]}, "run_times": {"this_property": ["Our DFT code, r²SCAN single point (26 atoms, 24 k-points): 18 s on 4 vCPUs (AMD EPYC).", "Our DFT code, HSE06 single point with band energies (26 atoms, 18 k-points, bands at 2 k-points): 3.3 min on 16 vCPUs (AMD EPYC).", "Our DFT code, r²SCAN single point with band energies (26 atoms, 64 k-points, bands at 4 k-points): 13 s on 16 vCPUs (AMD EPYC).", "Our DFT code, r²SCAN DFPT Γ-point phonons, permittivity and Born charges with their ground state (26 atoms, 24 k-points, further k-points of its own for the field's response): 90 s on 16 vCPUs (AMD EPYC).", "pydefect, finite-size charge corrections, 12 runs: 2 to 6 s each on 4 vCPUs (AMD EPYC), summing to 32 s.", "Its runs, timed or not, include those on the perfect crystal, and any on an element, but not those behind its hull of competing phases."]}}